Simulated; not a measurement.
{"formula": "Ga3AlN4", "space_group": "Cm", "property": "Raman spectrum", "method": {"name": "harmonic modes at Γ, from force constants, Born charges and Raman tensors by perturbation theory in r²SCAN, with Placzek's formula for a powder's areas at 532 nm and 300 K, off resonance", "program": "The DFT code, with our own scripts for the modes, their symmetries and their areas", "known_error": "In our tests on 40 insulators, half of 110 measured Raman lines were met within 1.4%, and nine in ten within 7%; the line of largest area was the one that is measured strongest in 8 of 10 crystals (whose spectra we took from memory), and no efficiency was set against a measured one."}, "notes": ["Strongest means of largest area. Widths aren't calculated, and a narrow line may stand taller.", "Only a few kinds of bond are examined in naming a mode's motion, so it may also stretch others.", "The remaining notes are on the crystal's structure and ground state.", "The gap in r²SCAN is typically 20 to 30% too narrow, by our tests."], "caution": "Some of these results are doubtful; see the notes after them.", "values": {"lines_allowed_by_symmetry": 21, "strongest_line_cm-1": 556, "strongest_line_percent_of_area": 20, "strongest_line_efficiency_1e-9_per_cm_per_sr": 30, "total_efficiency_1e-9_per_cm_per_sr": 150, "lines": [{"frequency_cm-1": 152, "symmetry": "A″", "area_percent_of_strongest": 19, "kinetic_energy_and_motion": "Ga 86%"}, {"frequency_cm-1": 154, "symmetry": "A′", "area_percent_of_strongest": 12, "kinetic_energy_and_motion": "Ga 84%"}, {"frequency_cm-1": 178, "symmetry": "A″", "area_percent_of_strongest": 1, "kinetic_energy_and_motion": "Ga 92%"}, {"frequency_cm-1": 185, "symmetry": "A′", "area_percent_of_strongest": 12, "kinetic_energy_and_motion": "Ga 79%"}, {"frequency_cm-1": 199, "symmetry": "A′", "area_percent_of_strongest": 11, "kinetic_energy_and_motion": "Ga 72%, Al 16%"}, {"frequency_cm-1": 248, "symmetry": "A″", "area_percent_of_strongest": 7, "kinetic_energy_and_motion": "Al 58%, N 23%, Ga 19%"}, {"frequency_cm-1": 343, "symmetry": "A′", "area_percent_of_strongest": 2, "kinetic_energy_and_motion": "Ga 99%"}, {"frequency_cm-1": 417, "symmetry": "A′", "area_percent_of_strongest": 13, "kinetic_energy_and_motion": "Ga 44%, Al 39%, N 17%"}, {"frequency_cm-1": 428, "symmetry": "A′", "area_percent_of_strongest": 12, "kinetic_energy_and_motion": "Ga 42%, Al 40%, N 18%"}, {"frequency_cm-1": 556, "symmetry": "A′", "area_percent_of_strongest": 100, "kinetic_energy_and_motion": "N 78%; stretches Ga–N"}, {"frequency_cm-1": 566, "symmetry": "A″", "area_percent_of_strongest": 54, "kinetic_energy_and_motion": "N 86%; stretches Ga–N"}, {"frequency_cm-1": 567, "symmetry": "A′", "area_percent_of_strongest": 69, "kinetic_energy_and_motion": "N 86%; stretches Ga–N"}, {"frequency_cm-1": 574, "symmetry": "A″", "area_percent_of_strongest": 82, "kinetic_energy_and_motion": "N 89%; stretches Ga–N"}, {"frequency_cm-1": 591, "symmetry": "A′", "area_percent_of_strongest": 27, "kinetic_energy_and_motion": "N 85%; stretches Ga–N"}, {"frequency_cm-1": 603, "symmetry": "A″", "area_percent_of_strongest": 6, "kinetic_energy_and_motion": "N 91%; stretches Ga–N"}, {"frequency_cm-1": 633, "symmetry": "A′", "area_percent_of_strongest": 17, "kinetic_energy_and_motion": "N 72%, Al 26%; stretches Al–N"}, {"frequency_cm-1": 649, "symmetry": "A′", "area_percent_of_strongest": 8, "kinetic_energy_and_motion": "N 73%, Al 25%; stretches Al–N and Ga–N"}, {"frequency_cm-1": 654, "symmetry": "A″", "area_percent_of_strongest": 8, "kinetic_energy_and_motion": "N 72%, Al 28%; stretches Al–N"}, {"frequency_cm-1": 700, "symmetry": "A′", "area_percent_of_strongest": 3, "kinetic_energy_and_motion": "N 99%; stretches Ga–N"}, {"frequency_cm-1": 703, "symmetry": "A′", "area_percent_of_strongest": 7, "kinetic_energy_and_motion": "N 99%; stretches Ga–N"}, {"frequency_cm-1": 712, "symmetry": "A′", "area_percent_of_strongest": 33, "kinetic_energy_and_motion": "N 98%; stretches Al–N and Ga–N"}], "optical_modes_by_where_symmetry_allows_them": {"Raman and infrared": "14A′ + 7A″"}, "mean_electronic_permittivity": 5.07}, "structure": {"cell": {"a": 11.647, "b": 3.164, "c": 5.477, "beta": 118.05}, "sites": [["Ga", "2a", 0, 0, 0], ["Ga", "2a", 0.2487, 0, 0.5817], ["Ga", "2a", 0.498, 0, 0.4964], ["Al", "2a", 0.7482, 0, 0.0808], ["N", "2a", 0.1908, 0, 0.1837], ["N", "2a", 0.4379, 0, 0.7712], ["N", "2a", 0.6879, 0, 0.6937], ["N", "2a", 0.9332, 0, 0.2651]], "relaxed_in": "r²SCAN", "starting_structure": "an ordered model of a disordered alloy, made by putting other elements into a structure from the Materials Project or the Crystallography Open Database and relaxing it with the learned potential PET-OMat"}, "ground_state": {"method": "r²SCAN", "program": "dft", "energy_above_hull_meV_per_atom": 4, "magnetic_order": "none"}, "notes_on_the_results": {"notes": ["The line at 574 cm⁻¹ is 82% as strong as the strongest, so a small error could make them change places.", "In the vibration at 556 cm⁻¹, with the largest move of an atom taken as 0.1 Å, the first-order changes of length include −0.02 to +0.06 Å for Al–N (1.89 to 1.90 Å long) and −0.05 to +0.12 Å for Ga–N (1.93 to 1.96 Å long, and changing most at 1.94).", "With a least direct gap of only 2.90 eV in r²SCAN, the Raman strengths are rough, and in our test a gap of 1.2 eV gave ZnO the wrong strongest line. They grow fast as a gap narrows, so any error in the gap shows in them, and a laser of 2.33 eV that is near the real gap, or above it, gives other strengths, by resonance.", "Polar modes are given at their transverse frequencies, with only the Raman area that is scattered within about 15 cm⁻¹ of those. Their longitudinal and oblique waves scatter at other frequencies, up to 796 cm⁻¹, and are left out of the lines, the total and the shares.", "A separate calculation of its harmonic spectrum, by frozen waves, found no imaginary mode at its own wavevectors."]}, "run_times": {"this_property": ["r²SCAN DFPT Γ-point phonons, permittivity and Born charges with their ground state (8 atoms, 200 k-points, further k-points of its own for the field's response): 19 s on 16 vCPUs (AMD EPYC).", "r²SCAN DFPT Raman tensors and χ⁽²⁾ with their ground state (8 atoms, 245 k-points, 726-point k-mesh for the density and further k-points of its own for the field's response): 99 s on 16 vCPUs (AMD EPYC).", "Together these used 31 vCPU-minutes."]}}